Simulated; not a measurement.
{"formula": "RbLiSnAs2", "space_group": "C2/m", "property": "relaxed structure and formation energy", "method": {"name": "r²SCAN+rVV10", "program": "dft"}, "notes": ["A learned potential took the relaxation's first steps, and DFT finished it. No distortion of lower symmetry was looked for, except any that an order of spins or orbitals brings, so the crystal may be unstable against one.", "The values with spin–orbit coupling rest on a further run, with no atom moved. All the others leave it out.", "The hull is built from a list of measured and predicted phases of these elements, in the same method. Most of those were relaxed by a learned potential and then loosely by DFT, which in a few left the potential's cell as it was.", "A label such as As1 counts that element's sites, in the structure's order.", "Our list of phases has no other structure of this formula, so none was compared."], "caution": "Some of these results are doubtful; see the notes after them.", "values": {"formation_energy_eV_per_atom": -0.538, "energy_above_hull_meV_per_atom": 1, "cohesive_energy_eV_per_atom": 2.95, "band_gap_eV": 0.21, "gap_is_direct": false, "least_direct_gap_eV": 0.32, "density_g_per_cm3": 4.15, "volume_Å3_per_atom": 28.87, "magnetic_order": "none", "formation_energy_with_spin_orbit_eV_per_atom": -0.537, "band_gap_with_spin_orbit_eV": 0.21, "least_direct_gap_with_spin_orbit_eV": 0.29, "dimensions_of_bonding": 3, "is_polar": false, "nearest_neighbours_Å": {"Li–As": 2.54, "Sn–As": 2.6, "Rb–As": 3.48}, "neighbours": {"Rb": "6 As at 3.48 to 3.80 Å [distorted RbAs₆ trigonal prism]", "Li": "4 As (2 at 2.54, 1 at 2.59 and 1 at 2.75 Å) and 2 Sn at 3.03 Å [LiAs₄ tetrahedron, angles 103 to 115°]", "Sn": "4 As (1 at 2.60 and 3 at 2.66 Å) and 2 Li at 3.03 Å [SnAs₄ tetrahedron, angles 97 to 117°]", "As1": "2 Sn at 2.66 Å, 1 Li at 2.75 Å and 4 Rb (1 at 3.49, 2 at 3.74 and 1 at 3.80 Å)", "As2": "3 Li (2 at 2.54 and 1 at 2.59 Å), 2 Sn at 2.60 and 2.66 Å and 2 Rb at 3.48 Å"}, "shortest_distances_of_other_pairs_Å": {"Li–Li": 3.19, "Sn–Sn": 3.5, "Rb–Li": 3.91}, "lowest_mixture_of_other_formulas": [{"formula": "Rb2SnAs2", "space_group": "Ibam", "share_of_atoms": 0.343, "formation_energy_eV_per_atom": -0.545, "structure_is_from": "the Materials Project"}, {"formula": "Li11SnAs5", "space_group": "Cm", "share_of_atoms": 0.309, "formation_energy_eV_per_atom": -0.733, "structure_is_by_analogy": true}, {"formula": "RbSn3As3", "space_group": "Pnma", "share_of_atoms": 0.264, "formation_energy_eV_per_atom": -0.33, "structure_is_from": "the Materials Project"}, {"formula": "Rb3As7", "space_group": "P2_1/c", "share_of_atoms": 0.084, "formation_energy_eV_per_atom": -0.455, "structure_is_from": "the Materials Project"}], "energy_above_that_mixture_meV_per_atom": 1}, "structure": {"cell": {"a": 13.738, "b": 4.255, "c": 10.016, "beta": 99.52}, "sites": [["Rb", "4i", 0.146, 0, 0.1657], ["Li", "4i", 0.184, 0, 0.5633], ["Sn", "4i", 0.4409, 0, 0.3311], ["As", "4i", 0.1278, 0, 0.8144], ["As", "4i", 0.3724, 0, 0.5644]], "relaxed_in": "r²SCAN+rVV10", "before_relaxation": {"source": "a calculated one from the Alexandria database", "space_group": "C2/m", "cell": {"a": 13.945, "b": 4.343, "c": 10.165, "beta": 99.58}, "sites": [["Rb", "4i", 0.1457, 0, 0.1667], ["Li", "4i", 0.1825, 0, 0.5637], ["Sn", "4i", 0.4414, 0, 0.3318], ["As", "4i", 0.1274, 0, 0.8126], ["As", "4i", 0.3714, 0, 0.5637]]}}, "notes_on_the_results": {"notes": ["With a gap as narrow as this crystal's, r²SCAN+rVV10 can put the wrong valley lowest, as it does in Ge.", "Through its 4 As, Li shares edges with 2 Li and 2 Sn, and corners with 2 Li (Li–As–Li 114°) and 4 Sn. Through its 4 As, Sn shares edges with 2 Li and 1 Sn, and corners with 4 Li and 2 Sn (Sn–As–Sn 106°). That count leaves out Rb.", "The formation energy is relative to bcc Rb, bcc Li, grey Sn and grey As.", "The relaxed crystal is itself among the listed phases, one from Alexandria.", "No moments survive from a start with parallel spins.", "The band gap is indirect, from the zone-boundary point k = (1, 0, −0.5) to Γ. The least direct gap lies at Γ. Here k is in the reciprocal axes of the conventional cell.", "Spin–orbit coupling changes the gap by at most a third, and on average narrows the direct gaps by under a third of the least one, so the bands are taken not to be inverted by it.", "In r²SCAN+rVV10, a gap as narrow as this crystal's is often half the real one, or less."], "on_the_method": {"known_error": "On compounds with a large volume per atom in our tests, it missed measured formation enthalpies by 0.06 eV per atom and volumes by 1.7% on average. Its competing phases and elements may have used any of our builds. Put on one zero, their energies agreed within 0.13 meV per atom in nine of ten, but about one magnetic run in fifty ended in another state."}}, "run_times": {"relaxation_and_ground_state": ["The learned potential PET-MAD, first guess at the structure, which DFT may not use (10 atoms): 12 s on 4 vCPUs (AMD EPYC).", "r²SCAN+rVV10 single point, 4 runs (10 atoms): from 12 s (48 k-points) to 28 s (36 k-points, spin-polarised) on 4 vCPUs (Intel Xeon), summing to 75 s.", "r²SCAN+rVV10 single point (10 atoms, 144 k-points): 7 s on 16 vCPUs (Intel Xeon).", "r²SCAN+rVV10 relaxation (10 atoms, 81 k-points, 6 steps): 9 s on 16 vCPUs (Intel Xeon).", "r²SCAN+rVV10 single point with band energies, 2 runs (10 atoms, 96 k-points): 10 s (bands at 21 k-points) and 17 s (bands at 140 k-points) on 16 vCPUs (Intel Xeon).", "r²SCAN+rVV10+SOC single point with band energies, 2 runs (10 atoms, 48 k-points): 15 s (bands at 10 k-points) and 18 s (with a search for the band edges over many further k-points) on 16 vCPUs (Intel Xeon).", "Together these used 26 vCPU-minutes."]}}